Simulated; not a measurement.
{"property": "XPS core-level shifts at a defect", "host": "bulk 2H-WSe₂", "formula": "WSe2", "space_group": "P6_3/mmc", "defect": "P on a site of Se", "symbol": "P_Se(-1)", "charge": -1, "series": ["Core-level shifts of the host's atoms around a guest on a site of Se in bulk 2H-WSe₂"], "method": "Every value is calculated by DFT, and not measured, in the plane-wave PAW program VASP 6.6.1. The cell has 120 sites, on the measured lattice (Schutte et al., Journal of Solid State Chemistry, 1987, doi:10.1016/0022-4596(87)90057-0), with one mean-value k-point, a cutoff of 320 eV and the PAW files P_GW, Se_GW and W_sv. The start is the lowest state of this charge in an earlier search of many sites, shapes and spins, in r²SCAN and HSE06. Its relaxation is in the meta-GGA r²SCAN, as a closed shell. That state's bonds, charges and core levels are used to choose at most three atoms, within 5.5 Å of the defect. On that structure, r²SCAN, the screened hybrid HSE06 and the GGA PBEsol give each one's binding energy as the difference of two total energies (ΔSCF), without and with a whole core hole. Its electron leaves the cell, the valence electrons relax, and the atoms and the other core electrons are held. The hole has no spin, and there is no spin–orbit coupling. Such an energy holds a constant of the PAW file, so only its shift is given, from a reference in the same supercell. Our own code aligns each cell with the perfect one by its far atoms' core levels, and takes out the potential of a charged defect's images, as Kumagai and Oba's point charges (Phys. Rev. B 89, 195205) in the crystal's calculated static permittivity. Bader charges are from critic2, with the smooth valence density summed in the whole density's basins, so they can differ from all-electron ones. The warm-ups start from neutral atoms' density, which in a charged cell draws a harmless warning from VASP's mixer (BRMIX).", "definitions": "A positive shift is to a higher binding energy. It's that between two peaks of one sample, with one Fermi level, in the limit of few defects. A defect that moves the Fermi level also moves all the peaks together, which isn't counted. A charged defect's own potential is counted, with no screening by free carriers or by a nearby defect of the other sign. The initial-state part is from the Kohn–Sham core level in the ground state, and the screening part is the rest, which is negative where the electrons screen the hole better than at the reference. The final state is the one that an SCF with a closed shell reached, and there are no satellites, widths or intensities. Few atoms lie beside a dilute defect, so a shift doesn't show that its peak could be seen. A small v is a vacancy.", "lab_check": "This method missed its lab check, whose mark was a mean miss of 25%. On 36 shifts of a host's atom with one or two known bonds changed, r²SCAN's mean miss was 0.63 eV, or 56% of the measured shifts' mean size (59% in HSE06 and 52% in PBEsol). Of the 34 that were measured at 0.3 eV or more, it gave 33 the right sign and 1 almost no shift, but it gave the smaller shift of Si–H in silicon the wrong sign. All are lines of O, C, Si, Ge or As, so no metal's line was checked, and none was measured at a lone defect in a bulk crystal. They are of the same bond at a surface, at an interface or in a film, where its strain, screening and charge differ. Our shift was too large in 13 of the 14 where our defect was charged (mostly O–H), and too small in 15 of the 22 where it was neutral. On 6 shifts between two forms of a guest, mostly in heavily doped or implanted samples, r²SCAN's mean miss was 2.55 eV (89%), with every sign right. Most of that miss is from two shifts in SiO₂ between forms of opposite charge, which it made about 2.5 times too large.", "known_error": "In our tests in r²SCAN, a cell about twice as large moved 35 shifts at 16 charged defects by a mean 0.02 eV (1.5% of their mean size) and at most 0.08, and 12 shifts at 6 neutral ones by a mean 0.04 eV (6%) and at most 0.15, at a deep defect in silicon. A cutoff of 600 eV with harder PAW files for the light elements moved 20 shifts by a mean 0.01 eV (0.7%). Like atoms' core levels in the perfect cells differ by up to 0.04 eV, and mostly by under 0.01, so a shift of under 0.1 eV means little. Searching 61 defects again, with three times the random moves, found a lower state at 7 of their 183 stable charges (4%).", "notes": ["P's own line isn't given, as this defect is the reference for P's other forms in this crystal."], "lines": [{"line": "W 4f", "atom": "W2", "which": "the W whose bonds the defect changes most, or one of several such, which is on or near a site of its own, 2.4 Å from the nearest part of the defect", "neighbours_in_r²SCAN": "1 P at 2.44 Å and 5 Se at 2.52 to 2.54 Å", "Bader_charge_in_r²SCAN_e": 1.05, "against": "the line of W in the perfect crystal", "shift_eV": {"r²SCAN": -0.59, "HSE06": -0.61, "PBEsol": -0.57}, "agreement_between_methods": "The three methods agree on the sign. They span 0.04 eV, or 7% of their mean size.", "parts_in_r²SCAN_eV": {"initial_state": -0.62, "screening": 0.03}, "alignment_and_images_included_in_r²SCAN_eV": -0.25, "reference_sites_in_r²SCAN": [{"neighbours": "6 Se at 2.52 Å", "Bader_charge_e": 1.08}]}, {"line": "Se 3d", "atom": "Se11", "which": "of the Se at and around the defect, the one with the largest initial-state shift, which is on or near a site of its own, 3.3 Å from the nearest part of the defect", "neighbours_in_r²SCAN": "3 W at 2.52 Å", "Bader_charge_in_r²SCAN_e": -0.55, "against": "the line of Se in the perfect crystal", "shift_eV": {"r²SCAN": -0.44, "HSE06": -0.45, "PBEsol": -0.42}, "agreement_between_methods": "The three methods agree on the sign. They span 0.03 eV, or 7% of their mean size.", "parts_in_r²SCAN_eV": {"initial_state": -0.44, "screening": 0.0}, "alignment_and_images_included_in_r²SCAN_eV": -0.25, "reference_sites_in_r²SCAN": [{"neighbours": "3 W at 2.52 Å", "Bader_charge_e": -0.54}]}], "structure_in_r²SCAN": {"shape": "One P lies on a 3-fold site of Se, with 3 W at 2.44 Å.", "largest_force_eV_per_Å": 0.02, "triplet_above_the_closed_shell_at_this_structure_and_k_point_eV": 1.27, "nearest_and_most_shifted_atoms": {"columns": "atom, x, y and z (Å from the defect's middle), Bader charge (e), and initial-state shift (eV; Se 3d and W 4f) from its own site in the perfect crystal, or for one of the defect's own atoms from its reference", "rows": ["P1 0.000 0.000 0.000 -0.58 –", "W2 1.606 0.928 -1.580 +1.05 -0.62", "W3 -1.606 0.928 -1.579 +1.04 -0.62", "W4 0.000 -1.855 -1.580 +1.04 -0.62", "Se5 -3.254 0.002 0.094 -0.55 -0.38", "Se6 3.254 0.003 0.093 -0.55 -0.38", "Se7 1.629 2.817 0.094 -0.55 -0.38", "Se8 -1.625 -2.819 0.093 -0.55 -0.38", "Se9 1.627 -2.820 0.093 -0.55 -0.38", "Se10 -1.629 2.819 0.094 -0.55 -0.39", "Se11 -0.001 0.000 -3.288 -0.55 -0.44", "Se12 -1.634 0.945 3.227 -0.53 -0.19", "Se13 0.004 -1.892 3.227 -0.53 -0.19", "Se14 1.642 0.945 3.228 -0.53 -0.19", "W15 3.285 -1.896 -1.571 +1.08 -0.35", "W16 0.000 3.794 -1.571 +1.08 -0.35", "Se17 3.281 -0.005 -3.239 -0.56 -0.39", "Se18 1.636 2.844 -3.239 -0.56 -0.39", "Se19 1.646 -2.840 -3.238 -0.56 -0.39", "Se20 -1.638 2.845 -3.238 -0.56 -0.39"]}, "primitive_cell_Å": ["3.2820 0.0000 0.0000", "-1.6410 2.8423 0.0000", "0.0000 0.0000 12.9600"], "supercell_matrix": [[0, -4, 0], [1, 0, 1], [-5, -3, 0]], "nearest_image_Å": 13.1}, "run_times": ["r²SCAN relaxation in VASP, with core levels and a triplet's single point (120 atoms): 562 s on 16 vCPUs (AMD EPYC).", "r²SCAN relaxation of the perfect cell in VASP, with core levels (120 atoms): 341 s on 16 vCPUs (AMD EPYC).", "r²SCAN single point in VASP, and its Bader charges in critic2, 2 runs (120 atoms): 173 to 212 s each on 16 vCPUs (AMD EPYC, Intel Xeon).", "r²SCAN single points without a core hole and with each, in VASP, from a semilocal warm-up, 3 runs (120 atoms): 311 to 926 s each on 16 vCPUs (AMD EPYC, Intel Xeon).", "HSE06 single point without a core hole, in VASP, from a semilocal warm-up, 2 runs (120 atoms): 956 to 1,001 s each on 16 vCPUs (AMD EPYC, Intel Xeon).", "HSE06 single point with a core hole, in VASP, from a semilocal warm-up, 4 runs (120 atoms): 1,020 to 1,254 s each on 16 vCPUs (AMD EPYC, Intel Xeon).", "PBEsol single points without a core hole and with each, in VASP, from a semilocal warm-up, 3 runs (120 atoms): 219 to 290 s each on 16 vCPUs (AMD EPYC, Intel Xeon).", "PBEsol single point without a core hole, in VASP, from a semilocal warm-up (120 atoms): 109 s on 16 vCPUs (AMD EPYC)."]}